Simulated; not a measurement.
{"title": "Diffusion of Pt through RhSi, by Rh vacancies", "series": ["Guests in RhSi, on the Rh site", "Pt in silicides, on a metal's site"], "method": "Plane-wave PAW DFT in our DFT code, in a neutral periodic cell of the ideal crystal, of fixed size, at 0 K, with no zero-point energy or spin–orbit coupling. The learned potential PET-OMat-S 1.0 proposed starting structures, and gives none of the values. r²SCAN relaxed them with quicker settings: a 2×2×2 k-mesh, a smearing of 0.2 eV, coarser grids, larger cores for a host's late metals, and plane waves that fade out around 390 eV. r²SCAN's energies are single points at those structures, on a 6×6×5 mesh (interpolated from a coarser one) with that cutoff at 570 eV and a search for lower electronic and magnetic states, and are extrapolated from a smearing of 0.1 eV to none. PBEsol, RPBE and optB86b-vdW gave single points on the coarse mesh, with spin only where r²SCAN has moments and with those structures stretched to each one's own lattice, and take r²SCAN's correction for the mesh.", "search": "The potential found 13 forms and tried 62 paths between them. r²SCAN then made 14 relaxations, screened the saddles that could matter by single points, and made 11 climbing-image elastic bands, from bent starts. No saddle's vibrations were calculated. The search allows one vacancy, within 5.2 Å of the guest, and at most one host atom on a wrong site, so it leaves out clusters of vacancies. This is diffusion through the perfect lattice, while in a real film grain boundaries are often much faster.", "definitions": "The migration barrier is the highest saddle of the lowest path found on which the guest can travel without end, over the defect's lowest form. The pair has to travel as a whole, so the vacancy must also get round the guest, or leave it and come back. A binding energy is positive where the two attract. The activation energies are the highest saddle over the lone guest on its site, with and without the cost of making the vacancy, and hold at low temperature while few guests are paired. But where a vacancy costs less than the binding energy, most guests on these sites are paired in equilibrium, so the one with equilibrium vacancies counts from the pair, and equals the migration barrier. Clusters aren't allowed for. A guest that prefers another sort of site has to pay that difference too. A removed host atom goes to a reservoir at either of two limits. Each is where the host meets that pure element (face-centred cubic Rh; diamond-cubic Si) or, if that comes first, where the other element's vacancies cost nothing. Each method has its own limits, which are named as in r²SCAN. These are outer bounds, which ignore antisites, the host's other compounds and any that the guest would form. A relaxation volume is by how much the defect would swell the crystal at a fixed shape (which the bulk modulus also assumes), and directions are on the conventional cell's three axes.", "known_errors": "Against measurements, the main method's activation energies with equilibrium vacancies, taken at a pure element's chemical potential or midway between the two and not at these records' narrower limits, were 51% off on average (2.25 eV, and at worst 101% too high, for Mo in MoSi₂) for 10 cases in TiC, ZrC, NbC, NiAl, MoSi₂, TiSi₂, CoSi₂ and TiN, and 9 were too high. That misses our mark for the values. The other functionals erred alike. The cell's size and the search's limits explain a part. The rest, which wasn't tested, is probably that real samples are off stoichiometry, and diffuse by clusters of defects or along boundaries. So diffusion in a real film may be many decades faster. The barrier wasn't checked apart from the other terms. In tests, a final mesh 1.6 times as dense moved 9 barriers by 0.01 eV on average (0.4% of their size, and 0.03 eV at most), and 21 vacancies' formation energies by 0.03 eV on average (1.4% of their size, and 0.13 eV at most). Cells of twice the size moved 14 barriers by 0.09 eV on average (3.0% of their size, and 0.39 eV at most), and 12 vacancies' formation energies by 0.07 eV on average (2.3% of their size, and 0.29 eV at most). VASP in our DFT code's place moved 7 barriers by 0.01 eV on average (0.3% of their size, and 0.02 eV at most), and 4 vacancies' formation energies by 0.01 eV on average (0.3% of their size, and 0.02 eV at most). The search can miss a lower path or form. Of 53 routes that a test searched again, twice as hard and with other potentials, 4 ended with a saddle or a resting form over 0.1 eV lower, and 2 with one that much higher, by up to 23% of the barrier. Binding energies are less sure in proportion. The denser mesh moved 7 of them by 0.03 eV on average (9% of their size, and 0.06 eV at most), and the larger cells moved 10 by 0.04 eV (10%, and 0.14 eV at most).", "host": {"name": "RhSi", "structure": "MnP type", "space_group": "Pnma (62)", "r²SCAN lattice constants, Å": [5.545, 3.092, 6.376], "r²SCAN bulk modulus, GPa": 218, "supercell": "96 sites, at least 11.26 Å from their images", "formation energy, eV per atom": {"r²SCAN": -0.85, "PBEsol": -0.89, "RPBE": -0.79, "optB86b-vdW": -0.78}, "r²SCAN mean Bader charges, e": {"Rh": -0.81, "Si": 0.81}, "r²SCAN chemical potentials, in eV from the pure elements'": {"Rh-rich": {"Rh": 0.0, "Si": -1.69}, "Si-rich": {"Rh": -1.69, "Si": 0.0}}}, "values": {"migration barrier, eV": {"r²SCAN": 3.06, "PBEsol": 3.07, "RPBE": 2.71, "optB86b-vdW": 2.85}, "vacancy's formation energy, eV": {"against pure Rh": {"r²SCAN": 2.96, "PBEsol": 2.87, "RPBE": 2.72, "optB86b-vdW": 2.73}, "Rh-rich": {"r²SCAN": 2.96, "PBEsol": 2.87, "RPBE": 2.72, "optB86b-vdW": 2.73}, "Si-rich": {"r²SCAN": 1.27, "PBEsol": 1.1, "RPBE": 1.14, "optB86b-vdW": 1.16}}, "activation energy with equilibrium vacancies, eV": {"Rh-rich": {"r²SCAN": 5.85, "PBEsol": 5.72, "RPBE": 5.26, "optB86b-vdW": 5.41}, "Si-rich": {"r²SCAN": 4.16, "PBEsol": 3.95, "RPBE": 3.68, "optB86b-vdW": 3.84}}, "binding energy of the lowest pair, eV": {"r²SCAN": 0.18, "PBEsol": 0.23, "RPBE": 0.18, "optB86b-vdW": 0.17}, "activation energy at a fixed concentration of vacancies, eV": {"r²SCAN": 2.89, "PBEsol": 2.84, "RPBE": 2.54, "optB86b-vdW": 2.68}, "r²SCAN binding energy of a pair 4.2 Å apart, partly with the quicker settings, eV": 0.01, "the path's highest hop that moves the guest": {"in which": "the guest moves 3.02 Å", "its top over the lowest pair, eV": {"r²SCAN": 3.06, "PBEsol": 3.05, "RPBE": 2.71, "optB86b-vdW": 2.85}}, "directions": "That barrier is for travel along [0 1 0] or any equivalent. A vacancy that goes further than 5.2 Å from the guest wasn't tried, and might open more directions at that barrier.", "migration barrier within the (0 0 1) plane or any equivalent (an upper bound), eV": {"r²SCAN": 3.09, "PBEsol": 3.14, "RPBE": 2.78, "optB86b-vdW": 2.91}, "migration barrier in all three dimensions (an upper bound), eV": {"r²SCAN": 3.51, "PBEsol": 3.52, "RPBE": 3.18, "optB86b-vdW": 3.25}, "agreement": "r²SCAN, PBEsol, RPBE and optB86b-vdW put the migration barrier from 2.71 to 3.07 eV, a spread of 12% of r²SCAN's value."}, "rates": {"about": "Each is log₁₀ of a rate in s⁻¹, as ν exp(−E/kT) with that functional's energy. ν is 2.9 THz, the frequency in a sine-shaped well of the limiting hop's r²SCAN height, length and mass. That leaves out the entropy and the number of equivalent hops, which can add two or more decades, and an error of 0.1 eV is 0.75 decades at 400 °C.", "one pair's passages over the highest saddle": {"100 °C": {"r²SCAN": -28.9, "PBEsol": -29.0, "RPBE": -24.2, "optB86b-vdW": -26.1}, "400 °C": {"r²SCAN": -10.5, "PBEsol": -10.5, "RPBE": -7.9, "optB86b-vdW": -8.9}, "800 °C": {"r²SCAN": -1.9, "PBEsol": -2.0, "RPBE": -0.3, "optB86b-vdW": -0.9}}}, "the lowest form, in r²SCAN": {"form": "The guest is on a site of Rh, 0.06 Å from its centre. Empty site: Rh (2.8 Å from the guest).", "guest's nearest atoms' distances, Å": {"Si": [2.39, 2.39, 2.41, 2.51, 2.59, 2.59], "Rh": [2.88, 3.01, 3.01]}, "guest's Bader charge, e": -1.5, "guest's Bader volume, Å³": 21.2, "guest's moment, μB": 0.0, "relaxation volume, Å³": -2.9, "atoms around the guest (x y z from it, Å)": "Si -1.02 -1.58 1.48; Si -1.02 1.58 1.48; Si -1.75 0.00 -1.66; Si 1.07 0.00 2.27; Si 1.83 -1.58 -0.94; Si 1.83 1.58 -0.94; Rh 2.82 0.00 0.59; Rh 0.05 -1.55 -2.58; Rh 0.05 1.55 -2.58; Rh 0.06 -3.14 -0.03; Rh 0.06 3.14 -0.03"}, "the highest saddle, in r²SCAN": {"on a hop in which": "the guest moves 3.02 Å", "guest's nearest atoms' distances, Å": {"Si": [2.22, 2.33, 2.49, 2.49], "Rh": [2.63]}, "guest's Bader charge, e": -1.34, "guest's Bader volume, Å³": 21.6, "guest's moment, μB": 0.0, "relaxation volume, Å³": 5.1, "atoms around the guest (x y z from it, Å)": "Si -0.86 0.00 2.05; Si 2.17 0.00 -0.87; Si -1.36 -1.50 -1.45; Si -1.36 1.50 -1.45; Rh 0.33 0.00 -2.61; Rh -2.38 -1.52 0.83; Rh -2.38 1.52 0.83; Si 1.39 -1.52 2.52; Si 1.39 1.53 2.52; Rh 3.00 -1.54 0.78; Rh 3.00 1.54 0.78"}, "path": {"about": "Energies here are r²SCAN's with the quicker settings, over form A, which is the lowest with the final ones. These hops can be repeated without end, and each round advances the guest by 3.09 Å along [0 1 0] on average.", "forms": {"A": {"energy, eV": 0.0, "form": "The guest is on a site of Rh, 0.06 Å from its centre. Empty site: Rh (2.8 Å from the guest)."}, "B": {"energy, eV": 0.18, "form": "The guest is on a site of Rh, 0.02 Å from its centre. Empty site: Rh (4.2 Å from the guest)."}, "C": {"energy, eV": 0.09, "form": "The guest is on a site of Rh, 0.04 Å from its centre. Empty site: Rh (3.1 Å from the guest)."}}, "hops": [{"from": "A", "to": "B", "in which": "an atom of Rh moves 3.12 Å", "top, eV": 3.06}, {"from": "B", "to": "C", "in which": "an atom of Rh moves 2.77 Å", "top, eV": 2.77}, {"from": "C", "to": "C", "in which": "the guest moves 3.02 Å", "top, eV": 3.1}, {"from": "C", "to": "B", "in which": "an atom of Rh moves 2.77 Å", "top, eV": 2.77}, {"from": "B", "to": "A", "in which": "an atom of Rh moves 3.12 Å", "top, eV": 3.06}]}, "run_times": ["r²SCAN relaxation of the perfect supercell, in our DFT code (96 atoms): 36 s on 16 vCPUs (AMD EPYC).", "r²SCAN single points at the full cutoff, on the fine mesh with a search for lower electronic states, and on the coarse mesh, in our DFT code, 10 runs (95 to 96 atoms): 33 to 96 s each on one H100.", "single points in PBEsol, RPBE, optB86b-vdW, in our DFT code, 4 runs (95 to 96 atoms): 9 to 45 s each on one H100.", "relaxations of a reference crystal or molecule in each functional, in our DFT code, 8 runs (1 to 8 atoms): 11 to 162 s each on 8 vCPUs (AMD EPYC, AMD EPYC 9755, Intel Xeon).", "a search for forms and paths with the learned potential PET-OMat-S 1.0, which only proposes structures (95 atoms): 640 s on 8 vCPUs (Intel Xeon).", "a stretch of the search for the lowest path, which is many r²SCAN relaxations and elastic bands, in our DFT code (95 atoms): 177 s on one H100.", "a search for single sites' forms with the learned potential PET-OMat-S 1.0, which only proposes structures, 2 runs (95 to 96 atoms): 47 to 259 s each on 4 vCPUs (AMD EPYC).", "r²SCAN relaxations of one site, in our DFT code, 2 runs (95 to 96 atoms): 55 to 76 s each on 8 vCPUs (AMD EPYC, AMD EPYC 9755)."]}